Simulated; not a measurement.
{"series": "Loss of chd from Co(chd)Z as a neutral molecule, in the gas", "what_changes": "the ligand Z, which stays", "about": "These values are gathered from the members' own records, and the series may have further members that aren't given here. A pair of members is compared in the methods that have both. The methods disagree on it if two put it in opposite orders, each by more than any stated margin, and it's otherwise too close to tell if one is within that margin. Signs are counted likewise. A percentage is null where the mean size is within the margin. Agreement between methods doesn't show that they're right.", "quantities": [{"quantity": "the reaction's enthalpy at 298 K, in kJ/mol", "methods_and_checks": ["Single points, in Gaussian bases, on PBE0-D3(BJ) structures, with shared vibrational and spin–orbit terms. CCSD(T) is in a triple-zeta basis, with MP2's correction to quadruple zeta. A member may never have been made. The check that follows covers only the members that are marked as within it. On 25 measured binding enthalpies of neutral ligands (mostly CO on transition metals, and amines and ethers on group 13), ωB97M-V is off by a mean of 13 kJ/mol (12%), and misses the marks that were set beforehand."], "members": [{"member": "CoCp(chd) (Z = Cp)", "note": "ωB97M-V's reaction energy is 97 kJ/mol below CCSD(T)'s 327 (both electronic), so the main value is unsure. CCSD(T) is unsure for CoCp(chd), whose T1 diagnostic is 0.042. The DFT code warned of CoCp in CCSD(T) (reference not lowest), so that method's value is less sure. Its own record has more doubts.", "ωB97M-V": 217.3, "PBE0-D3(BJ)": 232.0, "r²SCAN-D4": 311.1, "ωB97M(2)": 423.9, "CCSD(T)": 314.3}, {"member": "Co(MeCp)(chd) (Z = MeCp, methylcyclopentadienyl)", "note": "ωB97M-V's reaction energy is 98 kJ/mol below CCSD(T)'s 336 (both electronic), so the main value is unsure. CCSD(T) is unsure for Co(MeCp)(chd), whose T1 diagnostic is 0.041. The DFT code warned of Co(MeCp) in CCSD(T) (reference not lowest), so that method's value is less sure. Its own record has more doubts.", "ωB97M-V": 227.9, "PBE0-D3(BJ)": 242.3, "r²SCAN-D4": 320.8, "ωB97M(2)": 438.6, "CCSD(T)": 326.0}], "agreement": {"margin": 4.0, "all methods": {"on_each_member's_sign": {"agree": 2, "disagree": 0}, "on_each_pair's_order": {"agree": 1, "disagree": 0}}, "PBE0-D3(BJ) against ωB97M-V": {"on_each_member's_sign": {"agree": 2, "disagree": 0}, "on_each_pair's_order": {"agree": 1, "disagree": 0}, "mean_difference": 14.5, "mean_absolute_difference_as_percent_of_the_mean_size": 6.5, "mean_absolute_difference_in_changes_between_members_as_percent_of_their_mean_size": 2.8}, "r²SCAN-D4 against ωB97M-V": {"on_each_member's_sign": {"agree": 2, "disagree": 0}, "on_each_pair's_order": {"agree": 1, "disagree": 0}, "mean_difference": 93.4, "mean_absolute_difference_as_percent_of_the_mean_size": 41.9, "mean_absolute_difference_in_changes_between_members_as_percent_of_their_mean_size": 8.5}, "ωB97M(2) against ωB97M-V": {"on_each_member's_sign": {"agree": 2, "disagree": 0}, "on_each_pair's_order": {"agree": 1, "disagree": 0}, "mean_difference": 209.0, "mean_absolute_difference_as_percent_of_the_mean_size": 93.7, "mean_absolute_difference_in_changes_between_members_as_percent_of_their_mean_size": 38.7}, "CCSD(T) against ωB97M-V": {"on_each_member's_sign": {"agree": 2, "disagree": 0}, "on_each_pair's_order": {"agree": 1, "disagree": 0}, "mean_difference": 97.5, "mean_absolute_difference_as_percent_of_the_mean_size": 43.8, "mean_absolute_difference_in_changes_between_members_as_percent_of_their_mean_size": 10.4}}}]}